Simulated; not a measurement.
{"formula": "MgZnSe2", "space_group": "Pmc2_1", "property": "point defect", "of": {"defect": "F on Se's site", "site": ["Se", "2b", 0.5, 0.3436, 0.8662]}, "method": {"name": "r²SCAN+rVV10 supercell at one k-point, searched from several starting structures in PBEsol, corrected for its size, and set against HSE06's band edges", "program": "VASP 6.6.1, with our DFT code for the band edges and the permittivity, and pydefect 0.10.1 for the correction"}, "notes": ["Charges from +1 to −3 were calculated, in a supercell of 48 atoms whose images lie 9.8 Å apart. There, at one mean-value k-point, away from Γ, VASP relaxed 22 defect structures with PBEsol, and then, with r²SCAN+rVV10, the best at each charge that the defect held. A relaxation stops, often at its first step in the second functional, once it is predicted to gain under 4 meV more in the first or 8 meV in the second, and that gain is counted. One that runs out of steps may have up to 50 meV left. The size correction (after Kumagai and Oba) uses a static permittivity of 7.6 to 8.1 by axis. Of two sites it is on the one that is lowest at a charge of +1, by 0.06 eV in PBEsol. Its other charges were started only there, and on another site its levels may differ.", "The remaining notes are on the crystal's structure and ground state.", "The gap in r²SCAN+rVV10 is typically 20 to 30% too narrow, by our tests."], "caution": "Some of these results are doubtful; see the notes after them.", "structure": {"cell": {"a": 4.081, "b": 7.11, "c": 6.685}, "sites": [["Mg", "2a", 0, 0.1706, 0], ["Zn", "2b", 0.5, 0.3363, 0.4994], ["Se", "2a", 0, 0.1738, 0.3841], ["Se", "2b", 0.5, 0.3436, 0.8662]], "relaxed_in": "r²SCAN+rVV10", "starting_structure": "a calculated one from the Alexandria database"}, "values": {"host_band_gap_eV": 3.0, "stable_charges": [1, -1], "transition_levels": [{"charges": "+1/-1", "above_valence_band_eV": 2.27, "below_conduction_band_eV": 0.73}], "formation_energy_with_fermi_level_at_valence_band_top_eV": {"+1": -0.3, "-1": 4.24}, "formation_energy_with_fermi_level_in_mid_gap_eV": 1.2, "growth_for_these_energies": {"favours_the_defect": "most", "chemical_potentials_from_elements_at_0_K_eV": {"F": -5.16, "Se": -1.66}, "in_equilibrium_with": ["the phases into which the crystal would decompose, in its place", "elemental Zn", "solid MgSe from the Materials Project", "solid ZnSe from the Materials Project", "solid MgF₂ from the Materials Project"]}}, "ground_state": {"method": "r²SCAN+rVV10", "program": "our DFT code", "energy_above_hull_meV_per_atom": 27, "magnetic_order": "none"}, "notes_on_the_results": {"notes": ["Aligned by the mean electrostatic potential, HSE06's valence-band top lies 0.33 eV below r²SCAN+rVV10's, and its conduction-band bottom 0.18 eV above r²SCAN+rVV10's, whose gap is 2.49 eV with the supercell's settings. Unless it is said below, a deep level stays put while those edges move, so its depth changes by that edge's shift.", "The level (+1/−1) takes more than one electron at once (negative U), and there the charge 0 lies 0.16 eV higher with its electron self-trapped (and its self-interaction taken out).", "At a charge of +1, it has 2 Mg at 1.91 Å, where Se had 2 Zn at 2.45 Å and 2 Mg at 2.55 Å (of which 2 Zn are now 3.54 to 3.62 Å away), and lies 0.8 Å off the site. At a charge of −1, it has 2 Mg at 1.88 Å, where Se had 2 Zn at 2.45 Å and 2 Mg at 2.55 Å (of which 2 Zn are now 3.09 to 3.13 Å away), and lies 1.5 Å off the site, and 2 Zn atoms have moved 0.7 to 0.8 Å towards the defect's site.", "These energies put the crystal 27 meV per atom above its competing phases of other formulas, which is within the functional's error, so it is taken as level with them, which narrows the chemical potentials' range or fixes them.", "The following capture's numbers are only for information, and aren't settled, since one of its two states is never stable. At a charge of 0 the defect can capture a hole from the valence-band top, which frees 2.43 eV. The atoms then move, by 7.4 amu^½ Å in mass-weighted distance, and give 1.10 eV to phonons, so the emission peaks at 1.32 eV. Of that relaxation, 0.13 eV is the correction for the cell's size, mostly for the ions' polarisation beyond it. The motion and its forces are only those within the cell. By the forces that set off that motion, the phonons' mean energy is 21 meV, and so the Huang–Rhys factor is 53. That makes the band 0.36 eV wide at half its height in the cold, and 0.58 eV at 300 K. The two states' parabolas cross 0.40 eV up, which is the classical barrier to capture without light. Any error in HSE06's gap passes into these energies. This capture is at the level (+1/0), 2.43 eV above the valence-band top and 0.57 eV below the conduction-band bottom. That isn't among the levels above, since the state at a charge of 0 misses being stable by 0.16 eV where it comes nearest. In that state the electron traps itself. 46% of its orbital is on one Zn, with 32% in all on three Se nearby. The Zn's 3 bonds to Se, of 2.39 Å, lengthen by 0.17 Å. The Zn moves 0.85 Å relative to those neighbours.", "With the Fermi level at the valence-band top, the formation energy is 2.13 eV at a charge of 0 and 12.07 eV at −3. By these runs those charges are never stable, and in a larger cell the defect may not keep −3.", "F₂ is taken as no richer than at 1000 K and 1 bar, and all else is at 0 K. With the Fermi level less than 0.30 eV above the valence-band top its energy is below zero, so it would form until it had pushed the Fermi level back.", "Only the nearest neighbours are listed, so longer bonds may be left out. HSE06 often makes so wide a gap too narrow, by a few tenths of an eV or, in the widest, by over 2 eV, so levels may lie further from one edge or both than is given, and one just inside the true gap may be missed. The edges' error also passes into the formation energies of charged states, and of those with a shallow or localised carrier.", "Another form of this crystal is 3 meV per atom lower, so this one may be unstable to a distortion that this supercell can't hold."], "on_the_method": {"known_error": "Twenty donors' levels were 0.15 eV from measured ones on average, but the seven deeper than 0.1 eV were 0.4 off and the worst 1.4; formation energies were 0.5 eV off for Schottky and Frenkel pairs, nearly all in halides, and a like calculation of neutral oxygen vacancies was 0.8 eV off."}}, "run_times": {"this_property": ["Our DFT code, r²SCAN single point, 2 runs (8 atoms): 7 s (54 k-points) and 10 s (192 k-points) on 4 vCPUs (AMD EPYC).", "Our DFT code, r²SCAN single point with band energies, 2 runs (8 atoms, 54 k-points): 8 s (bands at 4 k-points) and 16 s (bands at 78 k-points) on 4 vCPUs (AMD EPYC).", "Our DFT code, HSE06 single point (8 atoms, 54 k-points): 43 s on 16 vCPUs (Intel Xeon).", "Our DFT code, r²SCAN single point with band energies (8 atoms, 108 k-points, bands at 4 k-points): 7 s on 4 vCPUs (AMD EPYC).", "Our DFT code, r²SCAN DFPT Γ-point phonons, permittivity and Born charges with their ground state (8 atoms, 90 k-points, further k-points of its own for the field's response): 95 s on 16 vCPUs (Intel Xeon).", "pydefect, finite-size charge corrections, 29 runs: 1 to 3 s each on 4 vCPUs (AMD EPYC), summing to 65 s.", "Its runs, timed or not, include those on the perfect crystal, and any on an element, but not those behind its hull of competing phases."]}}